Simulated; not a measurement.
{"formula": "Ba2NdSbO6", "space_group": "R-3", "property": "point defect", "of": {"defect": "K on Ba's site"}, "method": {"name": "r²SCAN supercell at one k-point, searched from several starting structures in PBEsol, relaxed in VASP, given its energies by single points in our DFT code, corrected for its size, and set against HSE06's band edges", "program": "VASP 6.6.1 for the supercells' structures, with our DFT code for their energies, our DFT code for the band edges and the permittivity, and pydefect 0.10.1 for the correction", "known_error": "Twenty-four acceptors' levels were 0.26 eV from measured ones on average, and mostly too deep, and localised holes were up to 0.8 eV too deep; formation energies were 0.5 eV off for Schottky and Frenkel pairs, nearly all in halides, and a like calculation of neutral oxygen vacancies was 0.8 eV off. All those tests but the oxygen vacancies' had VASP's energies for the supercells, and not our DFT code's. The cells weren't relaxed again in our DFT code, which would usually change the energies only slightly. A capture's relaxation and emission peak are more sensitive to that."}, "notes": ["Charges from +1 to −1 were calculated, in a supercell of 60 atoms whose images lie 10.5 Å apart. There, at one mean-value k-point, away from Γ, VASP relaxed nine defect structures with PBEsol, and then, with r²SCAN, the best at each charge that the defect held. A relaxation stops, often at its first step in the second functional, once it is predicted to gain under 4 meV more in the first or 8 meV in the second, and that gain is counted. One that runs out of steps may have up to 50 meV left. The size correction (after Kumagai and Oba) uses a static permittivity of 21 to 26 by axis.", "The remaining notes are on the crystal's structure and ground state.", "Nd is calculated as trivalent, with its 4f electrons held in the core, so their moment and levels are left out. Its PAW file is pslibrary's, regenerated with an added f projector that was set by agreement with VASP.", "The gap in r²SCAN is usually too narrow, but the 4f levels that are left out, above all Pr's and Tb's, can really lie inside a wide gap, and make the real one narrower still.", "The ground state's values with spin–orbit coupling are our DFT code's without it, plus the changes that VASP finds in r²SCAN, since our DFT code can't add it with our PAW files that hold 4f electrons in the core."], "caution": "Some of these results are doubtful; see the notes after them.", "structure": {"cell": {"a": 6.087, "c": 14.798}, "sites": [["Ba", "6c", 0, 0, 0.251], ["Nd", "3a", 0, 0, 0], ["Sb", "3b", 0, 0, 0.5], ["O", "18f", 0.0273, 0.4727, 0.2443]], "relaxed_in": "r²SCAN", "starting_structure": "a calculated one from the Materials Project"}, "values": {"host_band_gap_eV": 5.73, "stable_charges": null, "transition_levels": [{"charges": "+1/0", "above_valence_band_eV": null, "below_conduction_band_eV": null}, {"charges": "0/-1", "above_valence_band_eV": null, "below_conduction_band_eV": null}], "formation_energy_with_fermi_level_at_valence_band_top_eV": {"+1": null, "0": 1.27, "-1": 2.08}, "formation_energy_with_fermi_level_in_mid_gap_eV": -0.78, "growth_for_these_energies": {"favours_the_defect": "most", "chemical_potentials_from_elements_at_0_K_eV": {"K": -1.75, "Ba": -5.14}, "in_equilibrium_with": ["O₂ gas at 1000 K and 1 bar", "solid K₃SbO₄ (structure by analogy)", "solid Nd₃SbO₇ from the Materials Project"]}, "unpaired_electrons": {"+1": null, "0": 1, "-1": 0}, "capture_of_a_carrier": {"charge_before": 0, "captures": "electron", "zero_phonon_line_eV": 4.91, "relaxation_energy_eV": 1.27, "mean_phonon_energy_meV": 52, "huang_rhys_factor": 24.2, "classical_barrier_to_nonradiative_capture_eV": 2.62, "emission_peak_if_radiative_eV": 3.65, "emission_width_at_300_K_eV": 0.69}}, "ground_state": {"method": "r²SCAN", "program": "our DFT code", "energy_above_hull_meV_per_atom": 0, "magnetic_order_without_4f_moments": "none"}, "notes_on_the_results": {"notes": ["Aligned by the mean electrostatic potential, HSE06's valence-band top lies 0.78 eV below r²SCAN's, and its conduction-band bottom 0.20 eV above r²SCAN's, whose gap is 4.75 eV with the supercell's settings. These values leave out spin–orbit coupling, which hardly changes the ground state's gap. The 4f electrons of Nd are held in the core, so any band edge, level or trapping that they would bring is left out. Unless it is said below, a deep level stays put while those edges move, so its depth changes by that edge's shift.", "The formation energies and levels are from single points in our DFT code with r²SCAN, at the same k-point, on the structures that VASP relaxed: the perfect cell's and the defect's at charges of +1 and −1, and also as the trapped hole distorts it. The elements' energies are our DFT code's too, as the chemical potentials are. The structures, the spins, the orbitals that decide which states count and the relaxation that follows a capture are VASP's. So are r²SCAN's own gap and band edges above, and the energy by which the perfect crystal traps a carrier, which therefore compares only roughly with the energies here. Our DFT code holds the 4f electrons of Nd in the core too, with an f projector that was set by agreement with VASP.", "The level (+1/0) isn't settled, since if the localised hole comes out too deep, it comes out too near the valence band. At the level (0/−1) the hole is localised on a pair of O that were 2.80 Å apart. Its energy is taken from the orbital that it empties, in the distorted cell with that orbital filled, since r²SCAN would spread it out, and moves with the valence-band top from r²SCAN to HSE06.", "At a charge of −1, it has 12 O at 2.92 to 3.30 Å, where Ba had 12 O at 2.80 to 3.30 Å. At a charge of +1, it has 12 O at 2.71 to 3.45 Å, where Ba had 12 O at 2.80 to 3.30 Å, and lies 0.3 Å off the site, and 2 O atoms have moved 0.7 to 0.8 Å off their sites, and two O have formed a bond of 1.53 Å. At a charge of 0 the defect has the localised hole. It is shared by two O, which close from 2.80 to 2.40 Å and hold 46% and 41% of its orbital.", "At a charge of 0 the defect can capture an electron from the conduction-band bottom, which frees 4.91 eV. The atoms then move, by 3.5 amu^½ Å in mass-weighted distance, and give 1.27 eV to phonons, so the emission peaks at 3.65 eV. Of that relaxation, 0.37 eV is the correction for the cell's size, mostly for the ions' polarisation beyond it. The motion and its forces are only those within the cell. By the forces that set off that motion, the phonons' mean energy is 52 meV, and so the Huang–Rhys factor is 24. That makes the band 0.61 eV wide at half its height in the cold, and 0.69 eV at 300 K. The two states' parabolas cross 2.6 eV up, which is the classical barrier to capture without light. Any error in HSE06's gap passes into these energies. Stiff modes rule the phonons' mean energy, so the Huang–Rhys factor is a lower bound. The electron is taken from its band's edge, though by this method it first traps itself in this crystal, by 0.76 eV, which would lower the zero-phonon line by as much. In our tests in GaN, this method's emission peaks were 0.15 to 0.9 eV too low.", "By this method a hole also traps itself in the perfect crystal, by 0.48 eV, so no more than the rest of its depth binds it to the defect.", "O₂ is taken as no richer than at 1000 K and 1 bar, and all else is at 0 K. With the Fermi level less than 3.64 eV below the conduction-band bottom its energy is below zero, so it would form until it had pushed the Fermi level back.", "The charge 0 is stable by only 0.25 eV, which is within this method's error, so it may not be stable at all. This K has no valence electron left to give once the defect's charge is −1, so at +1 the further holes are on the host's atoms. Only the nearest neighbours are listed, so longer bonds may be left out. HSE06 often makes so wide a gap too narrow, by a few tenths of an eV or, in the widest, by over 2 eV, so levels may lie further from one edge or both than is given, and one just inside the true gap may be missed. The edges' error also passes into the formation energies of charged states, and of those with a shallow or localised carrier.", "With two or more holes, this defect may have a lower structure than the search found, since two O atoms can then bond, and not every pair was tried. So the values that this is likeliest to change aren't given, and the others are for the structures that were found."]}, "run_times": {"this_property": ["Our DFT code, r²SCAN single point (10 atoms, 4×4×4 k-mesh): 4 s on 4 vCPUs (AMD EPYC).", "Our DFT code, HSE06 single point with band energies (10 atoms, 3×3×3 k-mesh, bands at 1 k-point): 17 s on 16 vCPUs (Intel Xeon).", "Our DFT code, r²SCAN single point with band energies (10 atoms, 5×5×5 k-mesh, bands at 4 k-points): 8 s on 4 vCPUs (Intel Xeon).", "Our DFT code, r²SCAN DFPT Γ-point phonons, permittivity and Born charges with their ground state (10 atoms, 4×4×4 k-mesh, 4×4×4 k-mesh for the field's response in a reduced basis, 8×8×8 k-mesh for the sum of the electric susceptibility): 2.8 min on 16 vCPUs (AMD EPYC).", "pydefect, finite-size charge corrections, 20 runs: 2 to 4 s each on 4 vCPUs (AMD EPYC), summing to 45 s.", "Our DFT code, r²SCAN single point, 4 runs (60 atoms, 1 k-point): from 12 s to 22 s (charged cell) on 16 vCPUs (Intel Xeon), summing to 75 s.", "Our DFT code, r²SCAN single point with band energies (10 atoms, 5×5×5 k-mesh, bands at 16 k-points): 13 s on 16 vCPUs (Intel Xeon).", "Its runs, timed or not, include those on the perfect crystal, and any on an element, but not those behind its hull of competing phases."]}}